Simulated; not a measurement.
{"formula": "Sr3ScRhO6", "space_group": "R-3c", "property": "Seebeck coefficient against doping and temperature", "of": {"carriers": "holes"}, "method": {"name": "Boltzmann equation at a constant relaxation time, on r²SCAN's bands with spin–orbit coupling", "program": "The DFT code and BoltzTraP2 26.3.1"}, "notes": ["BoltzTraP2 interpolated the bands from 68 k-points that symmetry leaves distinct, and misses further points near the edges by about 1 meV.", "Each mass is that of one parabolic band with as many holes and the same conductivity or Seebeck coefficient.", "The values without an axis are for grains of all orientations side by side.", "While one sign of carrier conducts, the coefficient depends on how the relaxation time changes with energy, and not on its length. The second set of values has scattering in proportion to the density of states, which in doped crystals missed measurements by more, nearly always falling short, and sometimes had the wrong sign.", "Doping only moves the Fermi level in the static crystal's bands, which is crude at 10²¹ per cm³. Phonon drag and polarons are left out, and whether the crystal can be so doped or so heated isn't calculated.", "The remaining notes are on the crystal's structure and ground state.", "In our tests on compounds of Rh, Ir, Pd, Pt or Au with oxygen or a halogen, the gap in r²SCAN was typically 30 to 50% narrower than HSE06's, which may itself be too wide."], "caution": "Some of these results are doubtful; see the notes after them.", "values": {"net_doping_per_cm3": [1e+18, 1e+19, 1e+20, 1e+21], "seebeck_coefficient_microvolt_per_K": {"300 K": [678, 481, 291, 134], "600 K": [781, 583, 386, 193], "900 K": [830, 631, 433, 237]}, "seebeck_coefficient_with_scattering_by_density_of_states_microvolt_per_K": {"300 K": [574, 376, 185, 26], "600 K": [696, 498, 300, 112], "900 K": [761, 563, 365, 172]}, "seebeck_coefficient_by_axis_microvolt_per_K": {"a": {"300 K": [666, 468, 280, 132], "600 K": [785, 587, 390, 201], "900 K": [836, 637, 439, 244]}, "c": {"300 K": [685, 488, 297, 135], "600 K": [780, 581, 384, 190], "900 K": [826, 628, 430, 234]}}, "conductivity_over_relaxation_time_1e18_per_ohm_m_s": {"300 K": [0.0069, 0.069, 0.65, 4.6], "600 K": [0.0033, 0.033, 0.32, 2.8], "900 K": [0.0022, 0.021, 0.21, 1.9]}, "conductivity_over_relaxation_time_by_axis_1e18_per_ohm_m_s": {"a": {"300 K": [0.0037, 0.036, 0.34, 2.3], "600 K": [0.0017, 0.017, 0.17, 1.4], "900 K": [0.0011, 0.011, 0.11, 1.0]}, "c": {"300 K": [0.013, 0.13, 1.3, 9.4], "600 K": [0.0065, 0.065, 0.64, 5.5], "900 K": [0.0042, 0.042, 0.41, 3.8]}}, "fermi_level_below_the_valence_band_top_eV": {"300 K": [-0.14, -0.08, -0.01, 0.06], "600 K": [-0.36, -0.24, -0.12, 0.01], "900 K": [-0.6, -0.42, -0.25, -0.06]}, "conductivity_mass_in_electron_masses": {"300 K": [4.1, 4.1, 4.3, 6.1], "600 K": [8.6, 8.6, 8.7, 10], "900 K": [13, 13, 13, 14]}, "seebeck_mass_in_electron_masses": {"300 K": [4.2, 4.2, 4.4, 5.2], "600 K": [4.6, 4.7, 4.6, 4.5], "900 K": [4.5, 4.5, 4.5, 4.4]}, "highest_power_factor_over_relaxation_time_1e10_W_per_m_K2_s": {"300 K": 8.7, "600 K": 10, "900 K": 11}, "doping_at_that_power_factor_per_cm3": {"300 K": 7e+20, "600 K": 1e+21, "900 K": 1e+21}, "seebeck_coefficient_at_that_power_factor_microvolt_per_K": {"300 K": 160, "600 K": 193, "900 K": 237}, "gap_of_these_bands_eV": 2.75}, "structure": {"cell": {"a": 9.681, "c": 11.036}, "sites": [["Sr", "18e", 0.3695, 0, 0.25], ["Sc", "6a", 0, 0, 0.25], ["Rh", "6b", 0, 0, 0], ["O", "36f", 0.0206, 0.1733, 0.381]], "relaxed_in": "r²SCAN", "starting_structure": "a calculated one from the Materials Project"}, "ground_state": {"method": "r²SCAN", "program": "dft", "energy_above_hull_meV_per_atom": 0, "magnetic_order": "none"}, "notes_on_the_results": {"notes": ["The bands have a gap of 2.75 eV, against a gap of 2.76 eV without spin–orbit coupling.", "Within 0.3 eV of their top, the valence bands have maxima at Γ (one valley), at the zone-boundary point k = (0, 1, 0.5) (one valley, 0.12 eV lower), at a point near k = (0.02, 0.7, 0.22) (2 valleys, 0.24 eV lower) and at the zone-boundary point k = (0, 1, 0.5) (one valley, 0.27 eV lower). Here k is in the reciprocal axes of the conventional cell. Valleys with a barrier of under 15 meV between them count as one.", "The highest power factor is sought among the dopings of 10¹⁷ to 10²¹ per cm³ that give the coefficient the carriers' own sign, and leave the Fermi level within 0.5 eV of the gap. At 600 and 900 K it is still rising at one of those limits."], "on_the_method": {"known_error": "In our only tests with gaps over 1 eV in r²SCAN, on three oxides and TiCoSb, whose gaps reach 2.2 eV, it fell short of all 14 measured coefficients, typically by a third."}}, "run_times": {"this_property": ["r²SCAN+SOC single point with band energies, 2 runs (22 atoms, 32 k-points): 25 s (bands at 23 k-points) and 51 s (bands at 73 k-points) on 16 vCPUs (AMD EPYC).", "BoltzTraP2, band interpolation and Boltzmann transport (22 atoms, 14 bands, 68 irreducible k-points): 5 s on 4 vCPUs (AMD EPYC).", "BoltzTraP2, band interpolation and search for valleys (22 atoms, 14 bands, 68 irreducible k-points): 2 s on 4 vCPUs (AMD EPYC).", "Together these used 21 vCPU-minutes."]}}